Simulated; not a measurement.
{"formula": "HfTi2Ni3PdAs4", "space_group": "Pm", "property": "Seebeck coefficient against doping and temperature", "of": {"carriers": "electrons"}, "method": {"name": "Boltzmann equation at a constant relaxation time, on r²SCAN's bands with spin–orbit coupling", "program": "The DFT code and BoltzTraP2 26.3.1", "known_error": "In our tests on six undoped semimetals at 300 K, it had the wrong sign in four, and missed the measured coefficients by 9 to 177 μV/K. In later tests with the DFT code on ScAs and WSi₂, whose bands overlap by over 1 eV, it had the right signs, and missed their small coefficients by up to 7 μV/K. Our only test on a doped crystal whose bands overlap by over 0.1 eV in r²SCAN was Cu₃SbSe₄, which is really a semiconductor, and there it missed measured coefficients by up to 340 μV/K."}, "notes": ["BoltzTraP2 interpolated the bands from 652 k-points that symmetry leaves distinct, and misses further points near the edges by about 3 meV.", "Each mass is that of one parabolic band with as many electrons and the same conductivity or Seebeck coefficient. Those are of the electrons alone, and count the undoped crystal's own among them.", "The values without an axis are for grains of all orientations side by side. In so low a symmetry the axes are the conductivity's principal ones, which are found anew at each doping and temperature.", "While one sign of carrier conducts, the coefficient depends on how the relaxation time changes with energy, and not on its length. The second set of values has scattering in proportion to the density of states, which in doped crystals missed measurements by more, nearly always falling short, and sometimes had the wrong sign. Among undoped semimetals it had the measured sign in CoSi, NbP, NbAs, TaAs and ScAs, but on r²SCAN's bands not in Fe₂VAl.", "Doping only moves the Fermi level in the static crystal's bands, which is crude at 10²¹ per cm³. Phonon drag and polarons are left out, and whether the crystal can be so doped or so heated isn't calculated."], "caution": "Some of these results are doubtful; see the notes after them.", "structure": {"cell": {"a": 6.318, "b": 3.748, "c": 7.221, "beta": 90.35}, "sites": [["Hf", "1a", 0, 0, 0], ["Ti", "1b", 0.0697, 0.5, 0.3839], ["Ti", "1b", 0.5541, 0.5, 0.5006], ["Ni", "1a", 0.3763, 0, 0.2559], ["Ni", "1a", 0.9141, 0, 0.6321], ["Ni", "1b", 0.1593, 0.5, 0.7481], ["Pd", "1b", 0.6764, 0.5, 0.1197], ["As", "1a", 0.2887, 0, 0.582], ["As", "1a", 0.7786, 0, 0.3329], ["As", "1b", 0.2882, 0.5, 0.0682], ["As", "1b", 0.7701, 0.5, 0.7886]], "relaxed_in": "r²SCAN", "starting_structure": "a calculated one from the Open Quantum Materials Database"}, "values": {"net_doping_per_cm3": [1e+18, 1e+19, 1e+20, 1e+21], "seebeck_coefficient_microvolt_per_K": {"300 K": [-14, -16, -26, -65], "600 K": [-6, -6, -14, -62], "900 K": [-2, -3, -6, -38]}, "seebeck_coefficient_with_scattering_by_density_of_states_microvolt_per_K": {"300 K": [23, 24, 32, 48], "600 K": [35, 36, 37, 49], "900 K": [41, 41, 42, 48]}, "seebeck_coefficient_by_axis_microvolt_per_K": {"best conducting": {"300 K": [6, 5, -1, -29], "600 K": [39, 39, 33, -14], "900 K": [44, 44, 42, 16]}, "second": {"300 K": [-55, -56, -71, -93], "600 K": [-70, -71, -80, -106], "900 K": [-55, -56, -62, -91]}, "third": {"300 K": [-27, -28, -43, -86], "600 K": [-62, -62, -66, -95], "900 K": [-87, -87, -87, -92]}}, "conductivity_over_relaxation_time_1e18_per_ohm_m_s": {"300 K": [14, 14, 14, 22], "600 K": [19, 19, 19, 22], "900 K": [23, 23, 23, 25]}, "conductivity_over_relaxation_time_by_axis_1e18_per_ohm_m_s": {"best conducting": {"300 K": [24, 24, 24, 27], "600 K": [32, 32, 31, 30], "900 K": [41, 41, 40, 37]}, "second": {"300 K": [9.7, 9.8, 11, 24], "600 K": [14, 14, 14, 22], "900 K": [18, 18, 18, 22]}, "third": {"300 K": [7.3, 7.3, 7.6, 14], "600 K": [9.8, 9.8, 10, 14], "900 K": [11, 11, 12, 15]}}, "undoped_seebeck_coefficient_microvolt_per_K": {"300 K": -14, "600 K": -6, "900 K": -2}, "undoped_seebeck_coefficient_with_scattering_by_density_of_states_microvolt_per_K": {"300 K": 23, "600 K": 35, "900 K": 41}, "undoped_seebeck_coefficient_by_axis_microvolt_per_K": {"best conducting": {"300 K": 6, "600 K": 39, "900 K": 44}, "second": {"300 K": -54, "600 K": -70, "900 K": -55}, "third": {"300 K": -26, "600 K": -62, "900 K": -87}}, "undoped_conductivity_over_relaxation_time_1e18_per_ohm_m_s": {"300 K": 14, "600 K": 19, "900 K": 23}, "undoped_conductivity_over_relaxation_time_by_axis_1e18_per_ohm_m_s": {"best conducting": {"300 K": 24, "600 K": 32, "900 K": 41}, "second": {"300 K": 9.7, "600 K": 14, "900 K": 18}, "third": {"300 K": 7.3, "600 K": 9.8, "900 K": 11}}, "undoped_carriers_of_each_sign_per_cm3": {"300 K": 1.9e+20, "600 K": 4e+20, "900 K": 7.1e+20}, "fermi_level_above_the_conduction_band_bottom_eV": {"300 K": [0.08, 0.08, 0.09, 0.16], "600 K": [0.06, 0.06, 0.06, 0.13], "900 K": [0.03, 0.03, 0.04, 0.1]}, "conductivity_mass_in_electron_masses": {"300 K": [0.76, 0.77, 0.85, 1.5], "600 K": [1.5, 1.5, 1.5, 1.9], "900 K": [2.2, 2.2, 2.3, 2.5]}, "seebeck_mass_in_electron_masses": {"300 K": [1.5, 1.5, 1.7, 3.1], "600 K": [2.5, 2.5, 2.5, 2.9], "900 K": [2.7, 2.7, 2.7, 2.7]}, "highest_power_factor_over_relaxation_time_1e10_W_per_m_K2_s": {"300 K": 9.1, "600 K": 8.5, "900 K": 3.6}, "doping_at_that_power_factor_per_cm3": {"300 K": 1e+21, "600 K": 1e+21, "900 K": 1e+21}, "seebeck_coefficient_at_that_power_factor_microvolt_per_K": {"300 K": -65, "600 K": -62, "900 K": -38}, "overlap_of_these_bands_eV": 0.2}, "ground_state": {"method": "r²SCAN", "program": "dft", "energy_above_hull_meV_per_atom": 12, "magnetic_order": "none"}, "notes_on_the_results": {"notes": ["The undoped crystal's own electrons and holes change the coefficient by 10 μV/K or more up to 10²¹ per cm³ at 300 K, up to 10²¹ at 600 K and up to 10²¹ at 900 K, and the second set's often at heavier doping and lower temperature too. Those values hang on the overlap, and on giving electrons and holes the same relaxation time. r²SCAN can close a real gap. HSE06 gives these bands no gap.", "The bands have an overlap of 0.20 eV, against an overlap of 0.21 eV without spin–orbit coupling. A narrow gap or an overlap can change much with the method, and these results with it.", "Within 0.3 eV of their bottom, the conduction bands have minima at a point near k = (0.13, 0, 0.48) (2 valleys), at a point near k = (0, 0.18, 0.5) (2 valleys, 0.10 eV higher), at the zone-boundary point k = (0, 0.5, 0.5) (one valley, 0.12 eV higher) and at the zone-boundary point k = (0, 0.5, 0.5) (one valley, 0.26 eV higher). Here k is in the reciprocal axes of the conventional cell. Valleys with a barrier of under 15 meV between them count as one.", "If the real crystal has a gap, even HSE06 may leave it too narrow or closed, since the structure was relaxed without one, which can move the bonds that set it.", "The undoped values hang on the overlap, and the coefficient above all on the assumption that electrons and holes have the same relaxation time. At 300, 600 and 900 K the two sets disagree even in its sign, so the bands alone don't settle it.", "The highest power factor is sought among the dopings of 10¹⁷ to 10²¹ per cm³ that give the coefficient the carriers' own sign, and leave the Fermi level within 0.5 eV of the overlap. At 300, 600 and 900 K it is still rising at one of those limits. At 300, 600 and 900 K its coefficient is under 100 μV/K in size, so the carriers' own conduction of heat would leave a poor thermoelectric."]}, "run_times": {"this_property": ["r²SCAN+SOC single point with band energies, 6 runs (11 atoms, 288 k-points): from 94 s (bands at 70 k-points) to 3.1 min (bands at 129 k-points) on 16 vCPUs, summing to 14 min.", "BoltzTraP2, band interpolation and Boltzmann transport (11 atoms, 24 bands, 652 irreducible k-points): 45 s on 4 vCPUs (Intel Xeon).", "BoltzTraP2, band interpolation and search for valleys (11 atoms, 24 bands, 652 irreducible k-points): 29 s on 4 vCPUs (Intel Xeon).", "Together these used 3.7 vCPU-hours."]}}